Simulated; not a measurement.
{"formula": "Ba3Hf2O5S2", "space_group": "I4/mmm", "property": "band gap under pressure", "method": {"name": "r²SCAN, from cells of slightly less and more volume with the shape and atoms relaxed, at 0 K", "program": "dft", "known_error": "In our tests of r²SCAN on nine mostly stiff crystals without moments, the gap's dE/d ln V was on average 1.0 eV from the measured one and its dE/dP 7 meV per GPa, though a soft crystal's error per GPa can be many times that."}, "notes": ["The slopes leave out spin–orbit coupling, which can change them.", "The remaining notes are on the crystal's structure and ground state.", "The gap in r²SCAN is typically 20 to 30% too narrow, by our tests.", "With spin–orbit coupling a gap in r²SCAN is usually too narrow, so it needn't be nearer the real one than the gap without."], "structure": {"cell": {"a": 4.26, "c": 24.191}, "sites": [["Ba", "2a", 0, 0, 0], ["Ba", "4e", 0, 0, 0.1731], ["Hf", "4e", 0, 0, 0.4154], ["O", "2b", 0, 0, 0.5], ["O", "8g", 0, 0.5, 0.084], ["S", "4e", 0, 0, 0.3073]], "relaxed_in": "r²SCAN", "starting_structure": "a calculated one from the Alexandria database"}, "values": {"gap_slope_with_pressure_meV_per_GPa": -20.7, "gap_slope_with_log_volume_eV": 1.93, "least_direct_gap_slope_with_log_volume_eV": 1.02, "hydrostatic_bulk_modulus_GPa": 93.1}, "ground_state": {"method": "r²SCAN", "program": "dft", "energy_above_hull_meV_per_atom": 57, "band_gap_eV": 3.01, "band_gap_with_spin_orbit_eV": 2.9, "magnetic_order": "none"}, "notes_on_the_results": {"notes": ["With 2% less and more volume (steps of 0.02 in ln V), and the shape and atoms relaxed, the pressure changes by +2.00 and −1.72 GPa, which is a bulk modulus of 93.1 GPa. Each 1% of volume changes a by 0.23% and c by 0.54%.", "The r²SCAN gap changes by −41 meV when squeezed and by +36 meV when stretched, so dE/d ln V is 1.93 eV and dE/dP is −20.7 meV per GPa.", "The least direct gap changes by −23 meV when squeezed and by +17 meV when stretched, so its dE/d ln V is 1.02 eV and its dE/dP is −10.9 meV per GPa."]}, "run_times": {"this_property": ["r²SCAN relaxation in a fixed cell, 5 runs (12 atoms, 243 k-points): from 6 s (3 steps) to 15 s (5 steps) on 16 vCPUs (AMD EPYC), summing to 57 s.", "r²SCAN single point with band energies, 3 runs (12 atoms, 49 k-points, bands at 27 k-points): 13 to 14 s each on 4 vCPUs (AMD EPYC), summing to 41 s.", "Together these used 18 vCPU-minutes."]}}